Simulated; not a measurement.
{"film": "amorphous AlN", "guest": "Ta", "method": "Plane-wave PAW DFT in our DFT code, at Γ, in fixed periodic cells with one added atom of the guest. Many starts were proposed by a learned potential, and r²SCAN found every structure here, with a cutoff of 330 eV, coarse grids and a held total spin. Energies are single points at those structures, with a free spin and the program's search for lower electronic states, in r²SCAN, r²SCAN+rVV10 and PBEsol at 570 eV, and in HSE06 and DD-PBE0 at 510 eV. (The cutoffs are smooth, and the program's warnings quote their upper ends, 10% higher.) Another method may prefer another site, spin or path than r²SCAN's. DD-PBE0 is PBE0 with 1/ε∞ of exact exchange, here 0.23. A full shell with a wide gap was tested for a magnetic state only in r²SCAN. There is no spin–orbit coupling, and no thermal or zero-point term. A cell's highest filled and lowest empty Kohn–Sham levels are given where they lie at the guest, shifted for its images, which can put them outside the gap.", "cells": "The film is modelled by 6 periodic cells, with no surface, which were chosen from 12 for a low energy and a wide gap. First the learned potential PET-MAD-S 1.6 quenched them from the melt at a median rate of about 100 K/ps, with springs to keep hot anions from pairing. r²SCAN, in an earlier build of our DFT code, then aged each by keeping whichever of over 100 local disturbances lowered it, and r²SCAN+rVV10 relaxed it to zero stress. This record uses 3 of them.", "check_against_measurements": "We found no measured energy of solution or charge level to check these against. Ten ions' bonds in silica, two silicate glasses and As₂Se₃ were a mean of 3.7% from those in X-ray absorption, and mostly too long, which missed our mark of 3%. The measured ions have compensating charges nearby, which these lack, and six are in a glass of another composition.", "known_errors": "Cells scatter by a median 0.14 eV, and in 10 trials another seed's first search moved the stablest energy by a mean of 0.15 eV (each about 6% of a typical one), and at worst by 0.65 eV. In cells four times as large, 9 energies at charge +1 moved by a mean of 0.02 eV (about 1%), 16 at +2 by 0.10 eV (2%), and 10 at higher charges by 0.25 eV (5%), and at worst by 0.53 eV. About a tenth of charged sites have a potential that is centred away from the guest, and can be further off. VASP's r²SCAN, at the same structures, differed from 21 energies of solution by a mean of 0.04 eV (1.5%). A search twice as hard found a site over 0.1 eV lower for 16 of 81 charges, and ended that much higher for 3. Real films have rarer and deeper sites, and other defects, than a few small cells do, and their density may differ.", "film_alone": {"atoms_in_a_cell": {"Al": 54, "N": 54}, "density_g_per_cm3": 3.11, "r²SCAN_permittivity_at_Γ_as_a_median_of_three_cells": {"static": 9.71, "optical": 4.26}, "gap_at_Γ_eV": {"r²SCAN": 2.81, "r²SCAN+rVV10": 2.77, "PBEsol": 2.27, "HSE06": 3.54, "DD-PBE0": 4.12}}, "definitions": "An energy of solution is that of moving one atom from its own crystal (bcc Ta, relaxed in each semilocal method on a dense mesh), or from the vacuum, to the lowest site found in a cell. Any electrons go to or from the middle of that method's gap. A real contact sets another Fermi level, and each eV higher adds the charge × 1 eV, so a negative energy needn't mean that the metal dissolves. A charge is the whole cell's, and needn't be the guest's oxidation state. Its images are corrected by Kumagai and Oba's scheme. Charges from 0 to +4 were tried. A learned potential relaxed over 100 starts in a cell, in its voids and its bonds, and at each charge r²SCAN relaxed the lowest few and some others. The guest replaces no atom, so a slow reaction with the film could end lower. A charge has values only if r²SCAN leaves no loose electron, hole or spin in the film in at least half of the cells, though the film's own bonds may take up or give a pair of electrons. A level under 0 or over the gap lies in a band. Two of the film's atoms count as bonded up to 0.33 Å over their covalent radii's sum, unless both are Si, Ge, B or P and they share two or more N, O or C neighbours. A bond is listed as broken or made only if their distance also changes by over 0.5 Å, and a metal's contacts with metals, Si or Ge aren't listed.", "stablest_charge_at_mid-gap": {"r²SCAN": "+3", "r²SCAN+rVV10": "+3", "PBEsol": "+3", "HSE06": "+3", "DD-PBE0": "+3"}, "its_mean_energy_of_solution_eV": {"from_its_crystal": {"r²SCAN": 2.11, "r²SCAN+rVV10": 1.96, "PBEsol": 1.6}, "from_the_free_atom": {"r²SCAN": -5.81, "r²SCAN+rVV10": -6.35, "PBEsol": -7.33, "HSE06": -6.29, "DD-PBE0": -6.3}}, "references'_moments_μB": {"the_free_atom": 3.0}, "mean_charge_levels_over_the_valence_edge_eV": {"r²SCAN": {"+4/+3": 0.22, "+3/+1": 1.65, "+1/0": 1.75}, "r²SCAN+rVV10": {"+4/+3": 0.22, "+3/+1": 1.63, "+1/0": 1.74}, "PBEsol": {"+4/+3": -0.01, "+3/+1": 1.45, "+1/0": 1.57}, "HSE06": {"+4/+3": 0.75, "+3/+2": 2.22, "+2/+1": 2.26, "+1/0": 2.33}, "DD-PBE0": {"+4/+3": 1.03, "+3/+2": 2.51, "+2/+1": 2.54, "+1/0": 2.62}}, "methods_agree_on": {"the_stablest_charge": true, "the_sign_from_its_crystal": true, "the_sign_from_the_free_atom": true}, "by_charge": {"0": {"mean_from_its_crystal_eV": {"r²SCAN": 2.92, "r²SCAN+rVV10": 2.81, "PBEsol": 2.67}, "mean_from_the_free_atom_eV": {"r²SCAN": -4.99, "r²SCAN+rVV10": -5.5, "PBEsol": -6.26, "HSE06": -4.79, "DD-PBE0": -4.81}, "r²SCAN_lowest_sites": {"cell 1": {"from_its_crystal_eV": 2.73, "film's_bonds_changed": {"broken": {"Al–N": 6}, "made": {"Al–N": 6}}, "neighbours_Å": "N 1.92, N 2.06, N 2.27, Al 2.46, N 2.73, Al 3.25", "cell's_moment_μB": 1.0, "guest's_Hirshfeld_moment_μB": 0.65, "highest_filled_level": {"over_the_film's_valence_edge_eV": 1.62, "share_on_the_guest": 0.42}, "atoms_within_3.6_Å_of_the_guest_xyz": "N 0.12 1.02 -1.62; N -1.88 0.23 0.82; N 0.28 -1.25 1.88; Al 1.58 0.57 1.79; N -1.38 -2.28 -0.57; Al 0.10 -2.72 0.69; Al -2.67 -0.90 -0.42; Al -1.29 -0.41 2.51; Al 0.64 -0.09 -3.11; Al -1.66 1.24 -2.47; Al 3.21 0.29 -0.35; Al 0.06 2.95 -1.54; Al -2.49 1.72 1.75; N 1.03 -1.91 -2.77; N -2.87 -0.03 -2.07"}, "cell 2": {"from_its_crystal_eV": 2.76, "film's_bonds_changed": {"broken": {"Al–N": 9}, "made": {"Al–N": 5}}, "neighbours_Å": "N 2.00, N 2.02, N 2.07, N 2.46, Al 2.64", "guest's_Bader_charge_e": 1.16, "cell's_moment_μB": 1.0, "guest's_Hirshfeld_moment_μB": 0.53, "highest_filled_level": {"over_the_film's_valence_edge_eV": 1.43, "share_on_the_guest": 0.43}, "lowest_empty_level": {"over_the_film's_valence_edge_eV": 2.55, "share_on_the_guest": 0.31}, "atoms_within_3.6_Å_of_the_guest_xyz": "N 1.88 0.60 -0.36; N -0.38 -1.62 1.15; N -1.26 1.24 -1.07; N 0.17 1.53 1.92; Al 1.91 0.77 1.60; Al 0.18 -1.52 -2.15; Al -2.74 0.59 -0.20; Al 1.39 -1.88 1.86; N -2.49 0.55 1.64; Al 2.76 -0.96 -0.97; Al -1.62 -1.03 2.46; Al -0.77 -3.07 -0.08; Al -1.11 3.08 -0.54; Al -1.44 0.72 -2.94; Al 2.22 2.47 -0.55; Al -1.68 2.12 2.10; N 2.77 -2.01 0.62; N 0.67 3.46 -0.11; N -3.30 -1.10 -0.67"}, "cell 3": {"from_its_crystal_eV": 3.29, "film's_bonds_changed": {"broken": {"Al–N": 6}, "made": {"Al–N": 5}}, "neighbours_Å": "N 2.03, N 2.06, N 2.08, N 2.69, Al 2.74, Al 2.75", "cell's_moment_μB": 1.0, "guest's_Hirshfeld_moment_μB": 0.6, "highest_filled_level": {"over_the_film's_valence_edge_eV": 1.58, "share_on_the_guest": 0.5}, "lowest_empty_level": {"over_the_film's_valence_edge_eV": 2.71, "share_on_the_guest": 0.44}, "atoms_within_3.6_Å_of_the_guest_xyz": "N 0.58 -1.70 -0.94; N -1.98 -0.15 0.55; N -0.81 1.56 -1.10; N 1.02 -1.55 1.94; Al 0.72 0.29 2.62; Al 1.88 1.96 0.42; Al 0.58 -2.80 0.59; Al -1.58 1.38 2.13; Al -2.66 1.23 -0.65; Al 0.50 1.62 -2.54; Al -2.91 -1.41 -0.61; Al 1.43 -1.27 -2.73; Al -0.60 3.27 -0.34; Al -0.64 -2.62 -2.02; N 2.09 1.65 2.28"}}}, "+1": {"mean_from_its_crystal_eV": {"r²SCAN": 2.58, "r²SCAN+rVV10": 2.45, "PBEsol": 2.23}, "mean_from_the_free_atom_eV": {"r²SCAN": -5.33, "r²SCAN+rVV10": -5.85, "PBEsol": -6.7, "HSE06": -5.35, "DD-PBE0": -5.37}, "r²SCAN_lowest_sites": {"cell 1": {"from_its_crystal_eV": 2.35, "charge_correction_in_that_eV": 0.17, "film's_bonds_changed": {"broken": {"Al–N": 6}, "made": {"Al–N": 6}}, "neighbours_Å": "N 1.90, N 2.06, N 2.31, N 2.49, Al 2.55, Al 2.74", "guest's_Bader_charge_e": 1.24, "cell's_moment_μB": 2.0, "guest's_Hirshfeld_moment_μB": 1.11, "highest_filled_level": {"over_the_film's_valence_edge_eV": 1.09, "share_on_the_guest": 0.51}, "lowest_empty_level": {"over_the_film's_valence_edge_eV": 2.16, "share_on_the_guest": 0.33}, "atoms_within_3.6_Å_of_the_guest_xyz": "N 0.16 1.11 -1.54; N -1.81 0.36 0.92; N 0.37 -1.06 2.01; N -1.28 -2.10 -0.43; Al 1.74 0.44 1.82; Al 0.18 -2.61 0.83; Al -2.65 -0.77 -0.30; Al -1.27 -0.30 2.62; Al 0.67 0.01 -3.05; Al -1.63 1.35 -2.37; Al 3.32 0.42 -0.31; N 1.08 -1.80 -2.64; Al 0.09 3.05 -1.44; N -2.84 0.07 -1.95; Al -0.57 -2.65 -2.22; Al -2.46 1.84 1.85; N 1.81 -3.09 0.23"}, "cell 2": {"from_its_crystal_eV": 2.52, "charge_correction_in_that_eV": 0.17, "film's_bonds_changed": {"broken": {"Al–N": 9}, "made": {"Al–N": 5}}, "neighbours_Å": "N 1.96, N 1.96, N 2.06, N 2.33, Al 2.70, N 2.91", "guest's_Bader_charge_e": 1.57, "cell's_moment_μB": 0, "highest_filled_level": {"over_the_film's_valence_edge_eV": 0.34, "share_on_the_guest": 0.24}, "lowest_empty_level": {"over_the_film's_valence_edge_eV": 1.84, "share_on_the_guest": 0.46}, "atoms_within_3.6_Å_of_the_guest_xyz": "N -1.22 1.08 -1.09; N 1.89 0.42 -0.31; N -0.26 -1.70 1.12; N 0.27 1.29 1.92; Al 0.23 -1.64 -2.13; Al 2.06 0.59 1.65; Al -2.71 0.43 -0.19; N -2.38 0.38 1.62; Al -1.52 -1.20 2.46; Al 1.47 -2.08 1.86; Al -1.06 2.95 -0.54; Al 2.83 -1.14 -0.95; Al -0.69 -3.22 -0.06; Al 2.29 2.31 -0.54; Al -1.62 1.96 2.12; Al -1.39 0.56 -2.99; N 0.73 3.28 -0.08; N -3.23 -1.26 -0.66; Al 1.10 2.95 1.70"}, "cell 3": {"from_its_crystal_eV": 2.88, "charge_correction_in_that_eV": 0.26, "film's_bonds_changed": {"broken": {"Al–N": 6}, "made": {"Al–N": 5}}, "neighbours_Å": "N 1.98, N 1.99, N 2.02, N 2.61, Al 2.73, Al 2.80", "cell's_moment_μB": 0, "highest_filled_level": {"over_the_film's_valence_edge_eV": 0.46, "share_on_the_guest": 0.25}, "lowest_empty_level": {"over_the_film's_valence_edge_eV": 1.89, "share_on_the_guest": 0.44}, "atoms_within_3.6_Å_of_the_guest_xyz": "N -1.91 -0.17 0.50; N -0.61 1.51 -1.14; N 0.61 -1.65 -1.00; N 1.05 -1.51 1.85; Al 0.78 0.31 2.59; Al 1.93 1.99 0.40; Al 0.64 -2.79 0.51; Al -2.59 1.24 -0.68; Al -1.54 1.40 2.11; Al 0.56 1.67 -2.68; Al -2.88 -1.43 -0.67; Al -0.52 3.28 -0.40; Al -0.60 -2.59 -2.08; Al 1.48 -1.27 -2.80; N 2.13 1.66 2.24; N -1.56 3.03 1.14"}}}, "+2": {"mean_from_its_crystal_eV": {"r²SCAN": 2.37, "r²SCAN+rVV10": 2.24, "PBEsol": 1.99}, "mean_from_the_free_atom_eV": {"r²SCAN": -5.55, "r²SCAN+rVV10": -6.06, "PBEsol": -6.94, "HSE06": -5.84, "DD-PBE0": -5.85}, "r²SCAN_lowest_sites": {"cell 1": {"from_its_crystal_eV": 2.01, "charge_correction_in_that_eV": 0.5, "film's_bonds_changed": {"broken": {"Al–N": 4}, "made": {"Al–N": 4}}, "neighbours_Å": "N 1.87, N 2.11, N 2.18, N 2.24, Al 3.05", "cell's_moment_μB": 1.0, "guest's_Hirshfeld_moment_μB": 0.66, "highest_filled_level": {"over_the_film's_valence_edge_eV": 1.04, "share_on_the_guest": 0.51}, "atoms_within_3.6_Å_of_the_guest_xyz": "N 0.11 0.40 -1.82; N -2.06 -0.23 0.41; N 1.33 1.34 1.10; N -0.05 -1.68 1.48; Al 2.21 -0.25 1.35; Al -1.67 -0.99 2.12; Al -0.37 2.26 -1.94; Al 2.87 -0.29 -0.97; Al -0.38 -3.12 0.28; Al 1.87 2.58 -0.22; Al -2.83 -1.32 -0.90; Al -2.88 1.14 1.38; N 0.18 3.38 -0.57; Al 0.25 -0.63 -3.41; N -1.80 -2.87 -1.01"}, "cell 2": {"from_its_crystal_eV": 2.12, "charge_correction_in_that_eV": 0.68, "film's_bonds_changed": {"broken": {"Al–N": 7}, "made": {"Al–N": 6}}, "neighbours_Å": "N 1.86, N 2.07, N 2.15, N 2.53, Al 2.95", "guest's_Bader_charge_e": 1.43, "cell's_moment_μB": 1.0, "guest's_Hirshfeld_moment_μB": 0.55, "highest_filled_level": {"over_the_film's_valence_edge_eV": 1.13, "share_on_the_guest": 0.44}, "atoms_within_3.6_Å_of_the_guest_xyz": "N 1.04 -1.44 0.53; N 0.21 0.34 -2.03; N 1.36 1.51 0.72; N -1.71 1.84 -0.34; Al -0.44 2.14 -1.67; Al 1.17 0.68 2.52; Al -2.52 -1.32 0.77; Al 0.35 -2.20 2.09; Al 1.50 -2.61 -0.78; Al 1.95 -0.22 -2.66; Al -2.81 1.34 1.22; Al 0.65 3.25 0.61; Al 2.94 1.72 -0.37; N 0.16 -0.83 3.40; Al -3.11 0.97 -1.38; Al -1.00 -0.41 -3.38"}, "cell 3": {"from_its_crystal_eV": 2.99, "charge_correction_in_that_eV": 0.73, "film's_bonds_changed": {"broken": {"Al–N": 4}, "made": {"Al–N": 3}}, "neighbours_Å": "N 1.87, N 2.13, N 2.23, N 2.44, Al 2.63", "guest's_Bader_charge_e": 1.15, "cell's_moment_μB": 1.0, "guest's_Hirshfeld_moment_μB": 0.55, "highest_filled_level": {"over_the_film's_valence_edge_eV": 1.12, "share_on_the_guest": 0.45}, "atoms_within_3.6_Å_of_the_guest_xyz": "N 0.68 -0.19 -1.73; N 0.60 -1.59 1.29; N 0.30 1.99 0.98; N -2.22 0.82 0.60; Al -1.71 -2.00 -0.15; Al -1.18 1.44 2.22; Al 2.44 -1.15 1.30; Al 2.32 1.69 0.97; Al 0.38 1.21 -2.86; Al 1.89 -1.60 -1.95; Al -0.40 -1.65 2.89; Al 0.07 3.36 -0.32; N 3.06 -1.42 -0.45; Al 0.65 -3.33 0.37; N -0.29 2.76 -2.06; N -1.65 -0.17 3.09; Al -3.46 0.57 -0.79"}}}, "+3": {"mean_from_its_crystal_eV": {"r²SCAN": 2.11, "r²SCAN+rVV10": 1.96, "PBEsol": 1.6}, "mean_from_the_free_atom_eV": {"r²SCAN": -5.81, "r²SCAN+rVV10": -6.35, "PBEsol": -7.33, "HSE06": -6.29, "DD-PBE0": -6.3}, "r²SCAN_lowest_sites": {"cell 1": {"from_its_crystal_eV": 1.71, "charge_correction_in_that_eV": 1.26, "film's_bonds_changed": {"broken": {"Al–N": 7}, "made": {"Al–N": 6}}, "neighbours_Å": "N 2.04, N 2.04, N 2.05, N 2.23", "guest's_Bader_charge_e": 1.63, "cell's_moment_μB": 0, "highest_filled_level": {"over_the_film's_valence_edge_eV": 0.33, "share_on_the_guest": 0.36}, "atoms_within_3.6_Å_of_the_guest_xyz": "N 0.30 1.98 -0.42; N 1.33 0.17 1.54; N 0.70 -1.69 -0.94; N -2.14 0.44 -0.42; Al -0.23 0.05 2.56; Al -2.58 0.09 1.38; Al 0.93 -0.82 -2.65; Al -0.42 1.89 -2.20; N -1.30 1.50 2.25; N -0.66 0.15 -2.96; Al -0.77 2.82 0.99; N 2.28 0.39 -2.16; Al -2.32 -0.43 -2.13; Al -0.64 -3.01 -0.84; Al 2.60 1.62 1.45; Al 2.02 2.37 -1.38; Al 2.37 -2.50 -0.29; Al 3.50 0.10 -0.76"}, "cell 2": {"from_its_crystal_eV": 2.08, "charge_correction_in_that_eV": 1.56, "film's_bonds_changed": {"broken": {"Al–N": 7}, "made": {"Al–N": 6}}, "neighbours_Å": "N 1.85, N 1.98, N 2.06, N 2.45, Al 3.00", "guest's_Bader_charge_e": 1.71, "cell's_moment_μB": 0, "highest_filled_level": {"over_the_film's_valence_edge_eV": -0.36, "share_on_the_guest": 0.3}, "lowest_empty_level": {"over_the_film's_valence_edge_eV": 1.64, "share_on_the_guest": 0.45}, "atoms_within_3.6_Å_of_the_guest_xyz": "N 0.98 -1.49 0.51; N 0.20 0.23 -1.95; N 1.26 1.42 0.81; N -1.68 1.76 -0.26; Al -0.45 2.12 -1.61; Al -2.54 -1.37 0.81; Al 1.27 0.66 2.65; Al 0.36 -2.25 2.10; Al 1.49 -2.68 -0.75; Al 1.97 -0.30 -2.64; Al 0.63 3.22 0.68; Al 2.92 1.67 -0.32; Al -2.87 1.31 1.28; N 0.18 -0.83 3.38; Al -3.12 0.91 -1.33; Al -1.02 -0.49 -3.36"}, "cell 3": {"from_its_crystal_eV": 2.54, "charge_correction_in_that_eV": 1.35, "film's_bonds_changed": {"broken": {"Al–N": 10}, "made": {"Al–N": 8}}, "neighbours_Å": "N 1.88, N 1.96, N 1.99, N 2.08", "guest's_Bader_charge_e": 1.54, "cell's_moment_μB": 0, "atoms_within_3.6_Å_of_the_guest_xyz": "N 0.05 -1.25 1.41; N -0.79 1.68 0.63; N -1.54 -0.54 -1.12; N 1.72 1.17 -0.16; Al -0.28 -0.53 -2.58; Al 0.79 2.61 0.32; Al 2.05 0.80 -1.98; Al -0.44 1.84 2.42; Al 1.30 -2.62 1.03; Al -2.67 -1.87 -0.38; Al -3.08 0.60 -1.15; Al -0.73 -0.90 3.15; Al 3.23 1.01 0.83"}}}, "+4": {"mean_from_its_crystal_eV": {"r²SCAN": 3.29, "r²SCAN+rVV10": 3.12, "PBEsol": 2.74}, "mean_from_the_free_atom_eV": {"r²SCAN": -4.63, "r²SCAN+rVV10": -5.18, "PBEsol": -6.19, "HSE06": -5.27, "DD-PBE0": -5.27}, "r²SCAN_lowest_sites": {"cell 1": {"from_its_crystal_eV": 2.53, "charge_correction_in_that_eV": 2.35, "film's_bonds_changed": {"broken": {"Al–N": 7}, "made": {"Al–N": 6}}, "neighbours_Å": "N 1.99, N 2.04, N 2.05, N 2.17, N 2.97, N 2.99", "guest's_Bader_charge_e": 2.16, "cell's_moment_μB": 1.0, "guest's_Hirshfeld_moment_μB": 0.52, "highest_filled_level": {"over_the_film's_valence_edge_eV": -0.64, "share_on_the_guest": 0.41}, "lowest_empty_level": {"over_the_film's_valence_edge_eV": 0.92, "share_on_the_guest": 0.39}, "atoms_within_3.6_Å_of_the_guest_xyz": "N 0.31 1.92 -0.42; N 1.28 0.09 1.59; N 0.69 -1.70 -0.90; N -2.11 0.36 -0.35; Al -0.18 0.09 2.71; Al -0.42 1.86 -2.21; Al 0.94 -0.88 -2.63; N -1.31 1.43 2.25; N -0.67 0.10 -2.91; Al -2.66 0.09 1.43; Al -0.77 2.79 1.01; N 2.27 0.35 -2.12; Al -2.33 -0.49 -2.09; Al -0.64 -3.06 -0.82; Al 2.60 1.56 1.48; Al 2.04 2.33 -1.37; Al 2.37 -2.54 -0.27; Al 3.51 0.05 -0.74"}, "cell 2": {"from_its_crystal_eV": 3.48, "charge_correction_in_that_eV": 2.78, "film's_bonds_changed": {"broken": {"Al–N": 7}, "made": {"Al–N": 6}}, "neighbours_Å": "N 1.86, N 1.95, N 2.02, N 2.31, Al 3.23", "guest's_Bader_charge_e": 2.14, "cell's_moment_μB": 1.0, "guest's_Hirshfeld_moment_μB": 0.4, "highest_filled_level": {"over_the_film's_valence_edge_eV": -1.24, "share_on_the_guest": 0.28}, "lowest_empty_level": {"over_the_film's_valence_edge_eV": 0.31, "share_on_the_guest": 0.34}, "atoms_within_3.6_Å_of_the_guest_xyz": "N 0.82 -1.58 0.53; N 0.25 0.18 -1.92; N 1.30 1.32 0.81; N -1.64 1.61 -0.21; Al -0.43 2.07 -1.59; Al 1.29 0.56 2.68; Al 1.48 -2.74 -0.71; Al 0.39 -2.37 2.16; Al -2.70 -1.55 0.85; Al 0.67 3.14 0.70; Al 2.01 -0.38 -2.62; Al 2.96 1.60 -0.31; Al -2.90 1.23 1.33; Al -3.10 0.82 -1.31; N 0.18 -0.92 3.39; Al -0.99 -0.58 -3.33"}, "cell 3": {"from_its_crystal_eV": 3.87, "charge_correction_in_that_eV": 2.49, "film's_bonds_changed": {"broken": {"Al–N": 10}, "made": {"Al–N": 8}}, "neighbours_Å": "N 1.87, N 1.94, N 1.97, N 2.07", "guest's_Bader_charge_e": 2.19, "cell's_moment_μB": 1.0, "guest's_Hirshfeld_moment_μB": 0.34, "atoms_within_3.6_Å_of_the_guest_xyz": "N 0.07 -1.20 1.43; N -0.76 1.66 0.65; N -1.51 -0.55 -1.14; N 1.71 1.14 -0.27; Al 0.81 2.62 0.29; Al -0.45 -0.63 -2.70; Al 1.33 -2.59 1.03; Al -0.40 1.87 2.44; Al 2.13 0.92 -2.08; Al -2.66 -1.87 -0.38; Al -3.05 0.63 -1.14; Al -0.71 -0.86 3.18; Al 3.24 1.04 0.77"}}}}, "doubts": ["The cells are too small for a higher charge, which may be stabler."], "run_times": ["the guest's starting places, by geometry alone, 3 runs: 5 s each on 4 vCPUs (AMD EPYC 9755).", "relaxations with a learned potential, and not DFT, 30 runs (109 atoms): 4 to 19 s each on one shared H100.", "relaxations at each charge, in r²SCAN at the searches' cutoff, in our DFT code, 3 runs (109 atoms): 144 to 181 s each on one H100.", "single points in r²SCAN, then r²SCAN+rVV10, then PBEsol, with the search for lower states, in our DFT code, 18 runs (108 to 109 atoms): 38 to 289 s each on 8 vCPUs (AMD EPYC, AMD EPYC 9755).", "single points in HSE06, then DD-PBE0, with the search for lower states, in our DFT code, 3 runs (108 atoms): 12 to 17 s each on one H200.", "relaxations at each charge, in r²SCAN at the searches' cutoff, in our DFT code, 3 runs (109 atoms): 742 to 1,395 s each on 4 vCPUs (AMD EPYC 9755).", "single points in HSE06, then DD-PBE0, with the search for lower states, in our DFT code, 15 runs (109 atoms): 20 to 68 s each on one H100.", "relaxations of the film with the guest taken out, in r²SCAN at the searches' cutoff, in our DFT code, 3 runs (108 atoms): 303 to 662 s each on 4 vCPUs (AMD EPYC 9755).", "single points in r²SCAN, with the search for lower states, in our DFT code, 3 runs (108 atoms): 182 to 212 s each on 8 vCPUs (AMD EPYC 9755).", "the free atom in r²SCAN, in our DFT code (1 atoms): 185 s on 8 vCPUs (Intel Xeon).", "the free atom in r²SCAN+rVV10, in our DFT code (1 atoms): 312 s on 8 vCPUs (Intel Xeon).", "the free atom in PBEsol, in our DFT code (1 atoms): 91 s on 8 vCPUs (AMD EPYC).", "the free atom in HSE06, in our DFT code (1 atoms): 146 s on 8 vCPUs (AMD EPYC).", "the free atom in DD-PBE0, in our DFT code (1 atoms): 282 s on 8 vCPUs (Intel Xeon).", "the guest's own crystal, relaxed in r²SCAN, in our DFT code (1 atoms): 25 s on 8 vCPUs (Intel Xeon).", "the guest's own crystal, relaxed in r²SCAN+rVV10, in our DFT code (1 atoms): 25 s on 8 vCPUs (Intel Xeon).", "the guest's own crystal, relaxed in PBEsol, in our DFT code (1 atoms): 19 s on 8 vCPUs (AMD EPYC)."]}